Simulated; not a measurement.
{"formula": "Sc2Co2Ga3", "space_group": "C2/m", "property": "magnetic moments under pressure", "method": {"name": "r²SCAN, from cells of slightly less and more volume with the shape and atoms relaxed, at 0 K", "program": "dft", "known_error": "In our tests of r²SCAN on three strongly magnetic metals, the net moment's fall with pressure was within 12% of the measured one in two of them, but three times too small in YFe₂, and in 29 crystals whose d ln m/d ln V was 1 or more, another meta-GGA found no magnetic order in half, and typically differed by a factor of two in the rest."}, "notes": ["The remaining notes are on the crystal's structure and ground state.", "r²SCAN puts the magnetic metals Cr, Fe and Co too low in energy beside many of their compounds, so one that has been made can seem unstable, most of all where that element is among its competing phases."], "caution": "The crystal's structure or ground state is in some doubt; see the notes after the results.", "values": {"log_moment_slope_with_log_volume": 9.2, "hydrostatic_bulk_modulus_GPa": 111}, "structure": {"cell": {"a": 9.192, "b": 3.926, "c": 6.482, "beta": 113.11}, "sites": [["Sc", "4i", 0.3511, 0, 0.2191], ["Co", "4i", 0.3672, 0, 0.8033], ["Ga", "2a", 0, 0, 0], ["Ga", "4i", 0.1339, 0, 0.4499]], "relaxed_in": "r²SCAN", "starting_structure": "a calculated one from the Alexandria database"}, "ground_state": {"method": "r²SCAN", "program": "dft", "energy_above_hull_meV_per_atom": 54, "magnetic_order": "antiferromagnetic"}, "notes_on_the_results": {"notes": ["With 2% less and more volume (steps of 0.02 in ln V), and the shape and atoms relaxed, in the same magnetic order, the pressure changes by +2.33 and −2.11 GPa, which is a bulk modulus of 111 GPa. Each 1% of volume changes a by 0.41%, b by 0.23% and c by 0.42%, and the angles too.", "The integral of the spin density's size, which is 0.23 μB per atom, changes by −19.18% when squeezed and by +17.61% when stretched, so d ln m/d ln V is 9.20.", "The remaining notes are on the crystal's structure and ground state.", "DFT often gives a metal weak moments that the real one lacks, so this one's may not be real."]}, "run_times": {"this_property": ["r²SCAN relaxation in a fixed cell, 8 runs (7 atoms, 864 k-points, spin-polarised): from 42 s (1 step) to 91 s (5 steps) on 16 vCPUs (AMD EPYC), summing to 8.6 min."]}}